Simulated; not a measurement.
{"formula": "Pt2GaSe3", "space_group": "P-3m1", "property": "relaxed structure and formation energy", "method": {"name": "r²SCAN+rVV10", "program": "our DFT code", "known_error": "On layered crystals in our tests, it missed measured formation enthalpies by 0.08 eV per atom and volumes by 1.9% on average. Its competing phases and elements may have used any of our builds. Put on one zero, their energies agreed within 0.13 meV per atom in nine of ten, but about one magnetic run in fifty ended in another state."}, "notes": ["A learned potential took the relaxation's first steps, and DFT finished it. No distortion of lower symmetry was looked for, except any that an order of spins or orbitals brings, so the crystal may be unstable against one.", "The values with spin–orbit coupling rest on a further run, with no atom moved. All the others leave it out. In our tests on six compounds, our DFT code and VASP differed by 0.01 eV per atom on average in the coupling's effect on the formation energy.", "The hull is built from a list of measured and predicted phases of these elements, in the same method. Most of those were relaxed by a learned potential and then loosely by DFT, which in a few left the potential's cell as it was.", "In our tests the cohesive energies of 22 transition metals missed by 0.4 eV per atom on average, and a compound carries its elements' errors in proportion.", "The states at the Fermi level are averaged over about 0.1 eV.", "A label such as Pt1 counts that element's sites, in the structure's order.", "The formation energy is relative to fcc Pt, α-Ga and trigonal Se.", "Our list of phases has no other structure of this formula, so none was compared."], "structure": {"cell": {"a": 7.44, "c": 4.988}, "sites": [["Pt", "1a", 0, 0, 0], ["Pt", "3e", 0.5, 0, 0], ["Ga", "2d", "1/3", "2/3", 0.3121], ["Se", "6i", 0.1715, 0.8285, 0.744]], "relaxed_in": "r²SCAN+rVV10", "before_relaxation": {"source": "a calculated one from the Alexandria database", "space_group": "P-3m1", "cell": {"a": 7.554, "c": 5.1}, "sites": [["Pt", "1a", 0, 0, 0], ["Pt", "3e", 0.5, 0, 0], ["Ga", "2d", "1/3", "2/3", 0.3089], ["Se", "6i", 0.1708, 0.8292, 0.7508]]}}, "values": {"formation_energy_eV_per_atom": -0.458, "energy_above_hull_meV_per_atom": 73, "cohesive_energy_eV_per_atom": 4.35, "band_gap_eV": 0.0, "states_at_fermi_level_per_eV_per_atom": 0.21, "unenhanced_sommerfeld_coefficient_mJ_per_K2_per_mol_of_atoms": 0.5, "density_g_per_cm3": 9.68, "volume_Å3_per_atom": 19.93, "magnetic_order": "none", "formation_energy_with_spin_orbit_eV_per_atom": -0.441, "band_gap_with_spin_orbit_eV": 0.0, "states_at_fermi_level_with_spin_orbit_per_eV_per_atom": 0.22, "dimensions_of_bonding": 3, "is_polar": false, "nearest_neighbours_Å": {"Pt–Se": 2.47, "Pt–Ga": 2.65}, "neighbours": {"Pt1": "6 Se at 2.55 Å [PtSe₆ octahedron, angles 83 to 97°]", "Pt2": "4 Se at 2.47 Å and 2 Ga at 2.65 Å", "Ga": "3 Pt at 2.65 Å and 3 Se at 3.00 Å [3 more Se at 3.52 Å]", "Se": "3 Pt (2 at 2.47 and 1 at 2.55 Å) and 1 Ga at 3.00 Å"}, "shortest_distances_of_other_pairs_Å": {"Pt–Pt": 3.72}, "lowest_mixture_of_other_formulas": [{"formula": "PtSe2", "space_group": "P-3m1", "share_of_atoms": 0.545, "formation_energy_eV_per_atom": -0.443, "structure_is_from": "the Materials Project"}, {"formula": "Pt2Ga", "space_group": "Pnma", "share_of_atoms": 0.227, "formation_energy_eV_per_atom": -0.579, "structure_is_by_analogy": true}, {"formula": "Ga2Se3", "space_group": "Cc", "share_of_atoms": 0.227, "formation_energy_eV_per_atom": -0.694, "structure_is_from": "the Materials Project"}], "energy_above_that_mixture_meV_per_atom": 73}, "notes_on_the_results": {"notes": ["Through its 6 Se, Pt1 shares edges with 6 Pt, and corners with 6 Ga. Through its 4 Se, Pt2 shares edges with 2 Pt and 2 Ga, and corners with 4 Pt (Pt–Se–Pt 98°). Through its 3 Se, Ga shares edges with 3 Pt, and corners with 3 Pt.", "The relaxed crystal is itself among the listed phases, one built by analogy with a form of TlPt₂Se₃.", "No lower state came from starting with parallel or opposed spins.", "Its electrons could fill whole bands, but these overlap the next by at least 0.98 eV."]}, "run_times": {"relaxation_and_ground_state": ["The learned potential PET-MAD, first guess at the structure, which DFT may not use (12 atoms): 11 s on 4 vCPUs (Intel Xeon).", "Our DFT code, r²SCAN+rVV10 single point, 5 runs (12 atoms): from 15 s (36 k-points, spin-polarised) to 24 s (175 k-points, light settings) on 4 vCPUs (Intel Xeon), summing to 92 s.", "Our DFT code, r²SCAN+rVV10 single point, 6 runs (spin-polarised, light settings): from 5 s (12 atoms, 175 k-points) to 40 s (24 atoms, 144 k-points) on 16 vCPUs (AMD EPYC), summing to 88 s.", "Our DFT code, r²SCAN+rVV10 relaxation, 2 runs (12 atoms): 10 s (180 k-points, 6 steps) and 11 s (480 k-points, 3 steps) on 16 vCPUs (AMD EPYC).", "Our DFT code, r²SCAN+rVV10 single point with band energies (12 atoms, 243 k-points, bands at 132 k-points): 20 s on 16 vCPUs (Intel Xeon).", "Our DFT code, r²SCAN+rVV10 single point with density of states (12 atoms, 96 k-points, 768-point k-mesh for the density of states): 9 s on 16 vCPUs (AMD EPYC).", "Our DFT code, r²SCAN+rVV10+SOC single point with density of states (12 atoms, 96 k-points, 768-point k-mesh for the density of states): 20 s on 16 vCPUs (AMD EPYC).", "Together these used 49 vCPU-minutes."]}}